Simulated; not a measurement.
{"formula": "CdPaCl6", "space_group": "R-3", "property": "band gap", "method": {"name": "HSE06, without phonons or spin–orbit coupling", "program": "dft", "known_error": "We have no test on such magnets, and in our tests on four magnetic dioxides of actinides HSE06 missed the measured gap by 0.3 eV on average."}, "notes": ["Spin–orbit coupling, which is left out, splits a partly filled f shell, and may change this gap markedly.", "Coordinates of k are in the reciprocal axes of the conventional cell.", "The remaining notes are on the crystal's structure and ground state.", "Few compounds of Pa have been made, so a missing competing phase is likelier than usual.", "A partly filled 5f shell has several states in r²SCAN, and a calculation can end in one that is up to 0.1 eV per atom above the lowest, with another gap and another ranking of the magnetic orders.", "r²SCAN puts the filled 5f levels of protactinium too high and the empty ones too low, so the real gap may be much wider than r²SCAN's, as it was by 1.5 to 2 eV in our tests of three dioxides.", "r²SCAN+rVV10 can choose the wrong magnetic order, or give one to a crystal that really has none."], "caution": "The crystal's structure or ground state is in some doubt; see the notes after the results.", "structure": {"cell": {"a": 6.436, "c": 18.177}, "sites": [["Cd", "3a", 0, 0, 0], ["Pa", "3b", 0, 0, 0.5], ["Cl", "18f", -0.0013, 0.3275, 0.2509]], "relaxed_in": "r²SCAN+rVV10", "starting_structure": "a calculated one from the Alexandria database"}, "values": {"band_gap_eV": 2.99, "gap_type": "direct", "valence_top_at": "zone-boundary point k = (0, 0, 1.5)", "conduction_bottom_at": "zone-boundary point k = (0, 0, 1.5)", "least_direct_gap_eV": 2.99, "band_gap_with_spin_orbit_eV": null}, "ground_state": {"method": "r²SCAN+rVV10", "program": "dft", "energy_above_hull_meV_per_atom": 35, "band_gap_eV": 1.05, "band_gap_with_spin_orbit_eV": 0.91, "magnetic_order": "ferromagnetic", "kind_of_order_is_decided_in_this_method": false}, "notes_on_the_results": {"notes": ["Both edges belong to the majority spin.", "The valence bands are as high at Γ, to within 0.01 eV.", "HSE06 with spin–orbit coupling isn't set up here for magnets. The change that the coupling makes in r²SCAN+rVV10 would leave a gap of 2.85 eV, but what it does to this partly filled shell there needn't hold in HSE06.", "The remaining notes are on the crystal's structure and ground state.", "The ground state's moments on protactinium are the spins alone, without the orbital moments that spin–orbit coupling brings. The real moments on protactinium, and their order, may be quite different, or they may vanish.", "The magnetic order is undecided, since the lowest states are too close to rank with confidence.", "The gap depends on the order: in r²SCAN+rVV10 and on the same k-points, another state, with opposed spins and no net moment, has a gap that is 0.09 eV wider."]}, "run_times": {"this_property": ["HSE06 single point with band energies, 2 runs (8 atoms, 50 k-points, bands at 3 k-points, spin-polarised): 2.3 to 3.1 min each on 16 vCPUs (Intel Xeon).", "PBEsol+U single point, 2 runs (8 atoms, 16 k-points, spin-polarised): 4 to 5 s each on 4 vCPUs (Intel Xeon).", "PBEsol+U search for the lowest filling of the orbitals (8 atoms, 16 k-points, spin-polarised, light settings): 6 s on 4 vCPUs (Intel Xeon).", "Together these used 87 vCPU-minutes."]}}